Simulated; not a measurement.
{"property": "adsorption energy", "adsorbate": "O2", "adsorbate_name": "oxygen", "adsorbate_formula": "O2", "surface": "bare Al(111)", "series": ["Adsorption of light diatomic gases on bare Al(111), changing the molecule", "Adsorption of oxidants on bare Al(111), changing the oxidant", "Adsorption of O2 on the close-packed faces of bare metals, changing the metal"], "definition": "The energy of the slab with one adsorbate, less those of the relaxed clean slab and the free adsorbate, so that a negative one means binding. It has no zero-point, thermal or spin–orbit term.", "method": "Plane-wave PAW DFT, with a dipole correction and Gaussian smearing of 0.2 eV, extrapolated to none. r²SCAN+rVV10 relaxed the slabs at a cutoff of 570 eV with a shifted 2×2 mesh, and their energies are single points with a Γ-centred 3×3 mesh. rev-vdW-DF2, vdW-DF2 and RPBE each relaxed the lowest structure and its references again, with no search of its own (so a looser form may be lower in it) and with the slab scaled to its own lattice, at 510 eV (570 for vdW-DF2). The free adsorbate is in a box, at Γ with 0.01 eV of smearing. The DFT code's cutoffs are the middle of a smooth edge, and its single points have its search for lower electronic states. The slab's runs have no spin, and that with the adsorbate was tested for a magnetic state.", "slab": "The slab was cut from the bulk crystal, with 4 atomic layers. The lowest 2 are held at the bulk's places. Its cell has 64 Al, and one adsorbate on one side, which is 0.91 per nm².", "search": "The learned potential PET-MAD with D3 and another learned potential proposed poses from 208 starts and 24 further moves. DFT took a few steps in 8 trials, and went on to relax 3. The search was for the whole molecule, and didn't look for its reactions, whose products may lie much lower. Starts were put in contact, so a barrier may lie between the gas and a structure here.", "known_errors": "Against 21 measured energies of atoms, CH₃, CO and NO on late transition metals, most at a higher coverage than ours, r²SCAN+rVV10 failed our check. It missed them by 0.55 eV on average (23% of their mean), always binding too strongly, and changes between like cases by 0.14 eV (38%). The other methods' errors in the energies were 20% in rev-vdW-DF2, 8% in vdW-DF2 and 8% in RPBE. For CO and NO alone r²SCAN+rVV10's error was 51%, and it put CO on another site on 4 of 5 metals where it is measured on top. Against the RPA on its own structures, on Cu, Ru, Mo and TiN, r²SCAN+rVV10 bound molecules more strongly by 0.42 eV on average (44%, in 38 cases), and atoms and radicals by 0.45 eV (12%, in 17). rev-vdW-DF2 did so by 21% and 13%. In 70 random cases, two searches that were at least as thorough as this one differed by over 0.05 eV in five (by up to 1.2 eV, or about 50%), and in a sixth only one of them found a minimum with the molecule whole. So a lower structure is missed in a few per cent or more. In 25 cases, 1.3 to 2 times the area moved the energy by 0.02 eV on average (1%), and 0.19 at most. On ten metallic faces two more held layers moved CO's and O's energies by 0.06 eV on average (2%), and by 0.13 at most.", "outcome": "No start stayed whole when DFT relaxed it, even one that began with no bond to the surface, so there is no value for the whole adsorbate. The rest is for the lowest product of those starts or of the same at other sites, which needn't be the lowest that there is.", "energy_of_that_product_eV": {"r²SCAN+rVV10": -9.46, "rev-vdW-DF2": -9.25, "vdW-DF2": -9.64, "RPBE": -8.21}, "agreement": "The 4 functionals agree on the sign. They span 1.43 eV, or 15% of r²SCAN+rVV10's value.", "in_r²SCAN+rVV10": {"geometry": {"about": "A bond here is a distance within 0.4 Å of the sum of two covalent radii, or 0.3 Å with H.", "binding": "It is split into 2 × O (bonded to the surface's Al). Within the adsorbate 1 O–O bond opened.", "bonds_to_the_surface": {"adsorbate O to surface Al": {"ang": [1.82, 1.82, 1.84, 1.84, 1.84, 1.84], "bond_index_ICOBI": [0.51, 0.51, 0.49, 0.49, 0.49, 0.49]}}, "height_of_its_lowest_O_over_the_outermost_Al_ang": 0.76, "largest_move_in_the_slab_but_for_H_ang": {"Al": 0.22}, "shortest_distance_to_its_periodic_images_ang": 8.44}, "rVV10's_term_within_the_whole_eV": -0.12, "bader_charges_e": {"warning": "Some basins in these runs were ill defined or lay off the nuclei, so these charges are less sure than usual.", "net_on_the_adsorbate's_atoms": -3.64, "at_its_closest_bonds_before_and_after": {"adsorbate O": [0.0, -1.82], "surface Al": [0.01, 1.4]}}, "dipole_of_the_free_adsorbate_debye": 0.0, "work_function_clean_and_covered_eV": [4.17, 4.09], "moments_muB": {"free_adsorbate": 2.0, "clean_slab": 0.0, "slab_with_the_adsorbate": 0.0, "of_which_on_the_adsorbate_by_hirshfeld": 0.0}, "other_relaxed_structures": [{"binding": "It is split into 2 × O (bonded to the surface's Al). Within the adsorbate 1 O–O bond opened.", "energy_from_the_same_zero_eV": -8.73}], "structure": {"about": "In Å, from the slab's nearest atom, with z along the outward normal.", "cell_ang": [[11.281, 0.0, 0.0], [-5.641, 9.77, 0.0], [0.0, 0.0, 24.0]], "adsorbate": ["O -0.12 1.71 0.62", "O -1.54 -0.75 0.62"], "nearest_atoms_of_the_slab": ["Al 0.00 0.00 0.00", "Al 1.34 2.54 -0.13", "Al -1.53 -2.43 -0.13", "Al -2.99 0.07 -0.17", "Al -1.56 2.55 -0.17", "Al -0.13 4.99 -0.25", "Al -4.39 -2.39 -0.25", "Al 1.33 -2.42 -0.18", "Al 2.76 0.05 -0.18", "Al -0.10 -1.56 -2.46", "Al 1.30 0.87 -2.46", "Al -1.56 0.90 -2.47", "Al -2.95 -1.55 -2.50", "Al -0.14 3.33 -2.50"]}}, "as_the_other_functionals_relaxed_it": {"rev-vdW-DF2": {"lattice_longer_by_percent": 1.3, "bond_from_its_O_to_Al_ang": 1.84}, "vdW-DF2": {"lattice_longer_by_percent": 2.6, "bond_from_its_O_to_Al_ang": 1.85}, "RPBE": {"lattice_longer_by_percent": 1.9, "bond_from_its_O_to_Al_ang": 1.86}}, "orbital_levels_from_the_vacuum_eV": {"about": "An empty level within 1.2 eV of the vacuum is left out.", "r²SCAN+rVV10": {"free_adsorbate": {"highest_filled": -7.38, "lowest_empty": -3.94}}}, "runs_below": "They are those on the slab with its adsorbate, and any that ran out of memory. The references' had like inputs, and are left out with their warnings. The first steps were stopped after six on purpose, which the DFT code can call a failure.", "run_times": ["relaxations with a learned potential, and not DFT (66 atoms): 23 s on one shared H100.", "search for poses with the learned potential PET-MAD-S 1.6.0 and D3 (66 atoms): 247 s on 16 vCPUs (Intel Xeon).", "r²SCAN+rVV10 first steps from several poses in the DFT code, 3 runs (66 atoms): 141 to 334 s each on 8 vCPUs (AMD EPYC, Intel Xeon).", "r²SCAN+rVV10 relaxation, 2 runs (66 atoms): 319 to 431 s each on 8 vCPUs (AMD EPYC).", "r²SCAN+rVV10 single point, 2 runs (66 atoms): 46 to 243 s each on 8 vCPUs (AMD EPYC).", "rev-vdW-DF2 relaxation (66 atoms): 94 s on 8 vCPUs (Intel Xeon).", "rev-vdW-DF2 single point (66 atoms): 75 s on 8 vCPUs (Intel Xeon).", "vdW-DF2 relaxation (66 atoms): 47 s on 8 vCPUs (AMD EPYC).", "vdW-DF2 single point (66 atoms): 32 s on 8 vCPUs (AMD EPYC).", "RPBE relaxation (66 atoms): 56 s on 8 vCPUs (Intel Xeon).", "RPBE single point (66 atoms): 80 s on 8 vCPUs (Intel Xeon)."]}